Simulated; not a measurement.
{"formula": "AgI", "space_group": "P6_3mc", "property": "the elastic constants, and the bulk, shear and Young's moduli", "method": {"name": "small strains, starting from the crystal as relaxed in optB86b-vdW", "program": "VASP 6.6.1", "run_in": "optB86b-vdW", "as_run": ["VASP strained the relaxed crystal, in optB86b-vdW."], "in_general": "The cell is strained slightly along each independent direction, its atoms are relaxed, and the elastic constants are read from the stresses, in the ground state's own method and magnetic order. The moduli are Hill's means for a dense polycrystal at 0 K. They say how a perfect crystal gives at first, and nothing of when it yields or breaks. Our DFT code, VASP or ABINIT gives the forces and stresses, and our own scripts fit the constants to them. Outside our DFT code they also relax the atoms, and they correct VASP's stress for its cutoff."}, "notes": ["VASP strained the relaxed crystal, in optB86b-vdW."], "values": {"bulk_modulus_in_GPa": 30, "shear_modulus_in_GPa": 4, "Young's_modulus_in_GPa": 13}, "structure": {"cell": {"a": 4.615, "c": 7.564}, "sites": [["Ag", "2b", "1/3", "2/3", 0], ["I", "2b", "1/3", "2/3", 0.3733]], "relaxed_in": "optB86b-vdW", "starting_structure": "a measured one from the Crystallography Open Database"}, "notes_on_the_results": {"notes": ["Elastic constants in GPa (atoms relaxed under strains of about 1%, x along a and y in the plane of a and b): C₁₁ = 36.2, C₁₂ = 27.9, C₁₃ = 25.9, C₃₃ = 41.7, C₄₄ = 3.7.", "A polycrystal, by Hill's mean: bulk modulus 30.4 GPa, shear modulus 4.5 GPa, Young's modulus 12.8 GPa, Poisson's ratio 0.43."]}, "run_times": {"this_calculation": ["The learned potential PET-OMat, finite-difference Hessian to precondition DFT's relaxation, 5 runs (4 atoms): 8 to 11 s each on 4 vCPUs, summing to 47 s.", "VASP, optB86b-vdW relaxation in a fixed cell for the elastic constants, 5 runs (4 atoms, 196 k-points): from 90 s (3 steps) to 2.3 min (2 steps) on 16 vCPUs, summing to 8.9 min.", "Together these used 2.4 vCPU-hours."]}}